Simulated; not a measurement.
{"what": "The passage of one Mo atom through monolayer 1T-HfS₂ with no defect.", "series": ["Metals through monolayer 1T-HfS₂ with no defect (the metal changes)", "Mo through openings in monolayer 1T-HfS₂ (the opening changes)", "Mo through sheets with no defect (the sheet changes)"], "method": "Plane-wave PAW DFT in our DFT code, with a smooth cutoff about 450 eV, Gaussian smearing of 0.01 eV, a dipole correction and a search for lower electronic states at each minimum and top. Structures, and every value that names no other method, are from r²SCAN+rVV10 on Γ alone, at its own lattice constant. The values of HSE06+rVV10, rev-vdW-DF2, RPBE are single points at those structures, and not their own minima or saddles. HSE06's rVV10 has our DFT code's own fitted damping. RPBE has no dispersion. VASP 6.6.1 repeated r²SCAN+rVV10's single points with its own PAW datasets, at 600 eV. Each value under energies includes the change that r²SCAN+rVV10 gave on a Γ-centred 3×3 k-mesh. The periodic cell is neutral, with one guest, and the sheet free-standing, with no substrate, metal film or field. Energies are static, with no zero-point or thermal terms, and with collinear spin and no spin–orbit coupling.", "search": "The learned potential PET-MAD-S 1.6 proposed the structures: it dropped the atom on up to ten spots of each face (or of one, where they're alike) and put it at 16 random places in the sheet, all within 2.4 Å of the cell's middle, and relaxed 14 ways through, of which 3 had their minima relaxed in DFT. The minima and tops given here were then relaxed in r²SCAN+rVV10, with every atom free and the cell fixed, the tops by a climbing elastic band. The atom was also dropped on any of the usual sites that those lacked in r²SCAN+rVV10 itself. The path is the lowest over all those hops, which may be joined through copies by symmetry. Hops that looked far lower than the highest weren't climbed. No path was tried on which the atom stays behind in place of one of the sheet's, so a lower route may exist.", "lab_check": "The barriers are unchecked, as we found no measured one for a metal's passage through a known opening. Against related measurements, mostly on supported sheets or bulk crystals, r²SCAN+rVV10 missed two of our marks. Taking a top under the free atom's energy plus 0.3 eV as passable, it gave 4 of 5 reported outcomes (3 of them inferred with DFT's help), but not the only one that was blocked, Au at bilayer silica. For K on graphene it gave a binding 46% (0.46 eV) stronger, and a height just over 7% lower, than those on graphite, against marks of 25% and 7%. It met our marks on 6 bond lengths in graphene's holes (1.2% off on average; 4 are EXAFS fits of N-doped carbon powders) and on adatoms' sites and magnetism (5 of 6 right, but not Co's site).", "known_errors": "The search can miss a lower path or minimum. A second one, with other random starts and twice the effort, moved 5 of 58 random cases' barriers by over 0.1 eV: one down by 0.4 eV (53%), and four up by 8 to 14%. Another learned potential led DFT to a barrier over 0.1 eV lower in 2 of 27 (by 4 to 5%), and to such a deeper minimum in 1 of 28 (by 7% of its binding). Cells about twice as large moved 10 barriers by 0.05 eV on average (1.5% of their mean, but 45% of the smallest), and their binding energies by up to 7%, though the cases that depend most on the k-mesh weren't among them. In 4 cases VASP, on the same structures, differed by up to 0.02 eV in the barrier (at most 8%) and up to 0.13 eV in the binding energy (29% of that one).", "definitions": "A minimum counts if the guest has pulled none of the sheet's atoms from its place, or else only where no other was found. A landing is the lowest such one that an atom dropped from that side relaxed into, which can lie within the sheet, or at which the proposed paths stopped at over 1.9 Å from the middle on that side, if the way from there has the same top. A barrier is the path's top over that landing, so it leaves out the energy to get away again afterwards. The binding energy is the free atom's and the empty sheet's, less that of the deepest minimum that counts, which needn't lie on the path. A height is over the sheet's middle plane, as that lies about the atom. The solid metal is bcc Mo.", "doubts": ["Some of these results are doubtful; see the notes after them."], "empty_sheet": {"cell": "Hf16S32", "unstrained_lattice_constant_A": 3.633, "faces_are_alike": true, "widest_straight_channel_radius_to_the_nuclei_A": 1.21, "cell_moment_muB": {"r²SCAN+rVV10": 0.0, "HSE06+rVV10": 0.0, "rev-vdW-DF2": 0.0, "RPBE": 0.0, "r²SCAN+rVV10 in VASP": 0.0}, "highest_filled_and_lowest_empty_level_from_the_upper_vacuum_eV": {"r²SCAN+rVV10": [-6.69, -5.09], "HSE06+rVV10": [-7.04, -4.94]}}, "free_atom_moment_muB": {"r²SCAN+rVV10": 6.0, "HSE06+rVV10": 6.0, "rev-vdW-DF2": 6.0, "RPBE": 6.0, "r²SCAN+rVV10 in VASP": 6.0}, "energies": {"barrier_from_above_eV": {"r²SCAN+rVV10": 2.85, "HSE06+rVV10": 2.91, "rev-vdW-DF2": 2.53, "RPBE": 2.6, "r²SCAN+rVV10 in VASP": 2.86}, "binding_energy_eV": {"r²SCAN+rVV10": 3.06, "HSE06+rVV10": 3.06, "rev-vdW-DF2": 4.15, "RPBE": 3.1, "r²SCAN+rVV10 in VASP": 3.05}, "top_over_the_free_atom_eV": {"r²SCAN+rVV10": -0.22, "HSE06+rVV10": -0.16, "rev-vdW-DF2": -1.62, "RPBE": -0.5, "r²SCAN+rVV10 in VASP": -0.19}, "deepest_minimum_over_the_solid_metal_eV": {"r²SCAN+rVV10": 2.93}, "top_over_the_solid_metal_eV": {"r²SCAN+rVV10": 5.78}}, "agreement": {"barrier_from_above": "The 4 functionals span 0.38 eV (13% of r²SCAN+rVV10's value), and agree on the sign.", "binding_energy": "The 4 functionals span 1.09 eV (36% of r²SCAN+rVV10's value), and agree on the sign.", "top_over_the_free_atom": "The 4 functionals span 1.46 eV (664% of r²SCAN+rVV10's value), and agree on the sign."}, "rates": {"about": "log₁₀ of the passages a second of an atom at the upper landing, by Arrhenius's law with an assumed, and not calculated, attempt frequency of 10¹³ per second. It leaves out getting away on the far side, and the atom's leaving by easier ways.", "at_100_C": {"r²SCAN+rVV10": -25.5, "HSE06+rVV10": -26.3, "rev-vdW-DF2": -21.2, "RPBE": -22.1, "spread_in_decades": 5.1}, "at_400_C": {"r²SCAN+rVV10": -8.3, "HSE06+rVV10": -8.8, "rev-vdW-DF2": -5.9, "RPBE": -6.5, "spread_in_decades": 2.8}}, "landing_from_above": {"height_A": 2.19, "nearest_neighbours_A": {"S": [2.31, 2.31, 2.31], "Hf": [2.94, 2.94, 2.94]}, "guest_hirshfeld_moment_muB": 0.0, "guest_bader_charge_e": 0.71, "largest_move_of_a_sheet_atom_A": 0.15, "cell_moment_muB": {"r²SCAN+rVV10": 0.0, "HSE06+rVV10": 0.0, "rev-vdW-DF2": 0.0, "RPBE": 0.0, "r²SCAN+rVV10 in VASP": 0.0}, "highest_filled_and_lowest_empty_level_from_the_upper_vacuum_eV": {"r²SCAN+rVV10": [-5.82, -4.57], "HSE06+rVV10": [-6.12, -4.37]}}, "top_of_the_path": {"height_A": 0.25, "nearest_neighbours_A": {"S": [2.37, 2.42, 2.46, 2.69], "Hf": [2.52, 2.59, 2.97, 3.03]}, "guest_hirshfeld_moment_muB": 0.09, "guest_bader_charge_e": 0.49, "sheet_bonds_opened": ["Hf–S from 2.54 to 4.26 Å", "Hf–S from 2.54 to 4.13 Å"], "largest_move_of_a_sheet_atom_A": 1.2, "cell_moment_muB": {"r²SCAN+rVV10": 0.0, "HSE06+rVV10": 0.0, "rev-vdW-DF2": 0.0, "RPBE": 0.0, "r²SCAN+rVV10 in VASP": 0.0}, "highest_filled_and_lowest_empty_level_from_the_upper_vacuum_eV": {"r²SCAN+rVV10": [-5.69, -5.16], "HSE06+rVV10": [-5.95, -4.95]}, "energy_of_bending_the_sheet_alone_eV": 4.5}, "path": {"about": "From above to below, in r²SCAN+rVV10, without the finer mesh. Energies count from the landing from above, and the images' include the smearing's entropy.", "steps": [{"minimum_eV": 0.0, "height_A": 2.19, "nearest_neighbours_A": {"S": [2.31, 2.31, 2.31], "Hf": [2.94, 2.94, 2.94]}}, {"hop": "not climbed, as it looked far lower than the highest"}, {"minimum_eV": 0.82, "height_A": 1.33, "nearest_neighbours_A": {"S": [2.33, 2.34, 2.34, 2.54], "Hf": [2.84, 2.84, 2.84]}}, {"hop": "climbed", "top_eV": 2.77, "images_height_A": [1.33, 1.24, 1.23, 1.14, 0.92, 0.25, -0.0], "images_eV": [0.82, 1.09, 1.12, 0.67, 1.9, 2.77, 2.55], "images_cell_moment_muB": [2.0, 0.0, 0.0, 0.0, 0.0, 0.0, 0.0], "its_dips_relaxed": [{"minimum_eV": 0.67, "height_A": 1.14, "nearest_neighbours_A": {"S": [2.39, 2.4, 2.5, 2.58], "Hf": [2.64, 2.9, 2.94]}}]}, {"minimum_eV": 2.55, "height_A": -0.0, "nearest_neighbours_A": {"S": [2.53, 2.53, 2.62, 2.62], "Hf": [2.58, 2.58, 3.06, 3.07]}}, {"hop": "a copy of another by symmetry", "top_eV": 2.77, "images_height_A": [0.0, -0.25, -0.92, -1.14, -1.23, -1.24, -1.33], "images_eV": [2.55, 2.77, 1.9, 0.67, 1.12, 1.09, 0.82], "images_cell_moment_muB": [0.0, 0.0, 0.0, 0.0, 0.0, 0.0, 2.0], "its_dips_relaxed": [{"minimum_eV": 0.67, "height_A": -1.14, "nearest_neighbours_A": {"S": [2.39, 2.4, 2.5, 2.58], "Hf": [2.64, 2.9, 2.94]}}]}, {"minimum_eV": 0.82, "height_A": -1.33, "nearest_neighbours_A": {"S": [2.33, 2.33, 2.33, 2.54], "Hf": [2.84, 2.84, 2.84]}}, {"hop": "not climbed, as it looked far lower than the highest"}, {"minimum_eV": 0.0, "height_A": -2.19, "nearest_neighbours_A": {"S": [2.31, 2.31, 2.31], "Hf": [2.94, 2.94, 2.94]}}], "higher_paths_tops_eV": [3.06, 3.08]}, "structures": {"about": "Cartesian positions in Å, from r²SCAN+rVV10, of the guest and of 24 of the sheet's atoms about its way.", "cell": [[14.533, 0.0, 0.0], [-7.267, 12.586, 0.0], [0.0, 0.0, 17.0]], "empty": ["Hf -0.91 1.57 0.00", "S 0.91 0.52 1.44", "S -0.91 -0.52 -1.44", "S -0.91 3.67 1.44", "S -2.72 2.62 -1.44", "Hf 0.91 -1.57 0.00", "S 2.73 -2.62 1.44", "S 0.91 -3.67 -1.44", "Hf 2.72 1.57 0.00", "S 4.54 0.53 1.44", "S 2.73 -0.52 -1.44", "Hf 0.91 4.72 0.00", "S 2.72 3.67 1.44", "S 0.91 2.62 -1.44", "Hf 4.54 -1.57 0.00", "S 4.54 2.62 -1.44", "S -4.54 -2.62 1.44", "Hf -4.54 1.57 0.00", "S -2.73 0.53 1.44", "S -4.54 -0.52 -1.44", "Hf -0.91 -4.72 0.00", "Hf -2.72 -1.57 0.00", "S -0.91 -2.62 1.44", "S -2.72 -3.67 -1.44"], "landing_from_above": ["Mo -0.91 -0.52 2.16", "Hf -0.91 1.49 0.02", "S 1.02 0.59 1.51", "S -0.91 -0.53 -1.54", "S -0.91 3.63 1.45", "S -2.70 2.62 -1.44", "Hf 0.83 -1.53 0.02", "S 2.69 -2.60 1.45", "S 0.92 -3.65 -1.44", "Hf 2.74 1.59 -0.10", "S 4.54 0.54 1.42", "S 2.71 -0.54 -1.44", "Hf 0.90 4.71 0.01", "S 2.74 3.66 1.43", "S 0.88 2.62 -1.44", "Hf 4.52 -1.57 0.01", "S 4.55 2.63 -1.47", "S -4.51 -2.60 1.45", "Hf -4.56 1.58 -0.10", "S -2.83 0.59 1.51", "S -4.53 -0.54 -1.44", "Hf -0.91 -4.75 -0.10", "Hf -2.65 -1.53 0.02", "S -0.91 -2.75 1.51", "S -2.74 -3.65 -1.44"], "top_of_the_path": ["Mo -0.15 0.06 0.24", "Hf -0.92 2.05 -1.10", "S 1.25 0.32 2.13", "S -1.12 -0.34 -1.94", "S -0.91 3.56 0.93", "S -3.10 2.86 -1.93", "Hf 1.11 -2.04 1.09", "S 3.16 -2.97 1.94", "S 0.92 -3.58 -0.94", "Hf 2.48 1.56 0.22", "S 4.52 0.55 1.54", "S 2.20 -0.71 -0.85", "Hf 0.94 4.84 -0.23", "S 2.54 3.77 1.44", "S 1.26 2.84 -1.79", "Hf 4.52 -1.58 0.20", "S 4.44 2.54 -1.28", "S -4.48 -2.53 1.29", "Hf -4.53 1.59 -0.20", "S -2.40 0.66 1.01", "S -4.54 -0.53 -1.58", "Hf -0.92 -4.80 0.25", "Hf -2.59 -1.56 -0.26", "S -1.18 -2.72 1.71", "S -2.56 -3.77 -1.43"]}, "notes_on_the_results": {"doubts": ["The finer k-mesh moved r²SCAN+rVV10's binding energy from 3.46 to 3.06 eV, so it probably depends on the cell's size too."]}, "run_times": ["relaxation with r²SCAN+rVV10 in our DFT code (3 atoms): 8 s on 8 vCPUs (AMD EPYC).", "starting structures, relaxed by the learned potential PET-MAD-S 1.6 (48 atoms): 26 s on 4 vCPUs (AMD EPYC).", "r²SCAN+rVV10 relaxations in our DFT code, with searches for lower electronic states, 18 runs (48 to 49 atoms): 41 to 461 s each on 16 vCPUs (AMD EPYC, Intel Xeon).", "a search for resting places and paths, by the learned potential PET-MAD-S 1.6 (49 atoms): 712 s on 8 vCPUs (Intel Xeon).", "r²SCAN+rVV10 climbing elastic band in our DFT code, with a search for lower electronic states at its top, 9 runs (49 atoms): 217 to 1,733 s each on 16 vCPUs (AMD EPYC, Intel Xeon).", "single points in our DFT code, with searches for lower electronic states, by r²SCAN+rVV10, rev-vdW-DF2, RPBE, 4 runs (1 to 49 atoms): 29 to 538 s each on 16 vCPUs (AMD EPYC).", "HSE06+rVV10 single point in our DFT code, started from r²SCAN+rVV10's, with searches for lower electronic states, 4 runs (1 to 49 atoms): 16 to 34 s each on one H200.", "single points in our DFT code, with searches for lower electronic states, by r²SCAN+rVV10 (48 atoms): 56 s on 16 vCPUs (AMD EPYC).", "r²SCAN+rVV10 relaxation of the solid metal in our DFT code (1 atoms): 9 s on 8 vCPUs (AMD EPYC)."]}